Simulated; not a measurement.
{"formula": "DyGa", "space_group": "Cmcm", "property": "magnetic moments under pressure", "method": {"name": "r²SCAN, from cells of slightly less and more volume with the shape and atoms relaxed, at 0 K", "program": "our DFT code", "known_error": "In our tests of r²SCAN on three strongly magnetic metals, the net moment's fall with pressure was within 12% of the measured one in two of them, but three times too small in YFe₂, and in 29 crystals whose d ln m/d ln V was 1 or more, another meta-GGA found no magnetic order in half, and typically differed by a factor of two in the rest; none of those tests used our PAW files with 4f in the core."}, "notes": ["The remaining notes are on the crystal's structure and ground state.", "Dy is calculated as trivalent, with its 4f electrons held in the core, so their moment and levels are left out. Its PAW file is pslibrary's, regenerated with an added f projector that was set by agreement with VASP."], "caution": "The crystal's structure or ground state is in some doubt; see the notes after the results.", "structure": {"cell": {"a": 4.311, "b": 10.823, "c": 4.051}, "sites": [["Dy", "4c", 0, 0.1391, 0.25], ["Ga", "4c", 0, 0.4254, 0.25]], "relaxed_in": "r²SCAN", "starting_structure": "a measured one from the Crystallography Open Database"}, "values": {"log_moment_slope_with_log_volume": null, "hydrostatic_bulk_modulus_GPa": 73.6}, "ground_state": {"method": "r²SCAN", "program": "our DFT code", "energy_above_hull_meV_per_atom": 0, "magnetic_order_without_4f_moments": "ferromagnetic"}, "notes_on_the_results": {"notes": ["With 2% less and more volume (steps of 0.02 in ln V), and the shape and atoms relaxed, in the same magnetic order, the pressure changes by +1.53 and −1.41 GPa, which is a bulk modulus of 73.6 GPa. Each 1% of volume changes a by 0.35%, b by 0.32% and c by 0.33%.", "The remaining notes are on the crystal's structure and ground state.", "DFT often gives a metal weak moments, outside its 4f shells, that the real one lacks, so this one's may not be real."]}, "run_times": {"this_property": ["Our DFT code, r²SCAN relaxation in a fixed cell, 6 runs (4 atoms, 2,160 k-points, spin-polarised): from 18 s (1 step) to 40 s (3 steps) on 16 vCPUs (AMD EPYC), summing to 3.1 min."]}}